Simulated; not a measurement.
{"formula": "Na2FeSnF6", "space_group": "P1", "property": "band gap", "method": {"name": "HSE06, without phonons or spin–orbit coupling, but for the values that name the coupling", "program": "dft", "known_error": "In our tests on 44 magnetic insulators of 3d metals, HSE06 missed the measured gap, mostly an edge of absorption, by 0.7 eV on average, and was usually too wide."}, "notes": ["The least direct gap is taken within one spin.", "Excitations within a partly filled d shell can absorb light far below this gap.", "That is with the moments along c, and is only an estimate, since a magnet's band edges may be other states in the two methods.", "Coordinates of k are in the reciprocal axes of the conventional cell.", "The remaining notes are on the crystal's structure and ground state.", "r²SCAN+U can choose the wrong magnetic order, or give one to a crystal that really has none.", "With a U, an order of the d orbitals can distort a crystal far more than it really does."], "caution": "The crystal's structure or ground state is in some doubt; see the notes after the results.", "structure": {"cell": {"a": 5.779, "b": 5.784, "c": 5.852, "alpha": 60.68, "beta": 61.03, "gamma": 60.22}, "sites": [["Na", "1a", 0, 0, 0], ["Na", "1a", 0.4935, 0.4889, 0.5208], ["Fe", "1a", 0.7873, 0.7859, 0.6427], ["Sn", "1a", 0.2754, 0.2688, 0.1848], ["F", "1a", 0.0482, 0.6684, 0.8486], ["F", "1a", 0.1685, 0.6165, 0.3487], ["F", "1a", 0.4185, 0.0628, 0.8529], ["F", "1a", 0.6241, 0.8525, 0.3672], ["F", "1a", 0.6508, 0.4174, 0.86], ["F", "1a", 0.8549, 0.1653, 0.3514]], "relaxed_in": "r²SCAN+U (U = 2.5 eV on Fe)", "starting_structure": "a calculated one from the Alexandria database"}, "values": {"band_gap_eV": 3.42, "gap_type": "between opposite spins", "valence_top_at": "zone-boundary point k = (0, 0.5, 0.5)", "conduction_bottom_at": "zone-boundary point k = (0, 0, 0.5)", "least_direct_gap_eV": 3.57, "least_direct_gap_at": "zone-boundary point k = (0, 0, 0.5)", "band_gap_with_spin_orbit_eV": 3.4, "sizes_of_the_largest_moments_within_atomic_spheres_μB": {"Fe": 3.47}}, "ground_state": {"method": "r²SCAN+U", "program": "dft", "energy_above_hull_meV_per_atom": 86, "band_gap_eV": 2.86, "band_gap_with_spin_orbit_eV": 2.84, "magnetic_order": "ferromagnetic", "kind_of_order_is_decided_in_this_method": false}, "notes_on_the_results": {"notes": ["The valence top is in the minority spin, and the conduction bottom in the other.", "The gap with spin–orbit coupling is HSE06's, less the 0.02 eV that the coupling takes from the gap in r²SCAN+U on this structure.", "The remaining notes are on the crystal's structure and ground state.", "The crystal's relaxation began in space group R3 with 10 atoms in the primitive cell, and didn't keep that symmetry.", "The magnetic order is undecided, since the lowest states are too close to rank with confidence.", "The gap depends on the order: in r²SCAN+U and on the same k-points, another state, with opposed spins and no net moment, has a gap that is 0.09 eV wider."]}, "run_times": {"this_property": ["HSE06 single point with band energies (10 atoms, 60 k-points, bands at 7 k-points, spin-polarised): 46 s on 16 vCPUs (Intel Xeon)."]}}